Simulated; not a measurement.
{"formula": "BaTi4(PO4)6", "space_group": "R-3", "property": "Seebeck coefficient against doping and temperature", "of": {"carriers": "electrons"}, "method": {"name": "Boltzmann equation at a constant relaxation time, on HSE06's bands with spin–orbit coupling, as our own script fitted them to its levels and r²SCAN's", "program": "The DFT code and BoltzTraP2 26.3.1", "known_error": "In our only tests with gaps over 1 eV in r²SCAN, on three oxides and TiCoSb, whose gaps reach 2.2 eV, it fell short of all 14 measured coefficients, typically by a third."}, "notes": ["BoltzTraP2 interpolated the bands from 18 k-points that symmetry leaves distinct, and misses further points near the edges by about 6 meV.", "Each mass is that of one parabolic band with as many electrons and the same conductivity or Seebeck coefficient.", "The values without an axis are for grains of all orientations side by side.", "While one sign of carrier conducts, the coefficient depends on how the relaxation time changes with energy, and not on its length. The second set of values has scattering in proportion to the density of states, which in doped crystals missed measurements by more, nearly always falling short, and sometimes had the wrong sign.", "Doping only moves the Fermi level in the static crystal's bands, which is crude at 10²¹ per cm³. Phonon drag and polarons are left out, and whether the crystal can be so doped or so heated isn't calculated.", "The remaining notes are on the crystal's structure and ground state.", "In a wide-gap oxide of Ti, V, Nb, Ta, Mo or W, the gap in r²SCAN is typically 0 to 15% below the measured edge of absorption, by our tests."], "caution": "Some of these results are doubtful; see the notes after them.", "structure": {"cell": {"a": 8.296, "c": 23.272}, "sites": [["Ba", "3a", 0, 0, 0], ["Ti", "6c", 0, 0, 0.151], ["Ti", "6c", 0, 0, 0.3521], ["P", "18f", 0.0002, 0.283, 0.7488], ["O", "18f", 0.0091, 0.1893, 0.0954], ["O", "18f", 0.0324, 0.8304, 0.1961], ["O", "18f", 0.0668, 0.2156, 0.3971], ["O", "18f", 0.0797, 0.2203, 0.6997]], "relaxed_in": "r²SCAN", "starting_structure": "a calculated one from the Materials Cloud three-dimensional crystals database, as copied in the data set Massive Atomic Diversity"}, "values": {"net_doping_per_cm3": [1e+18, 1e+19, 1e+20, 1e+21], "seebeck_coefficient_microvolt_per_K": {"300 K": [-772, -573, -375, -181], "600 K": [-840, -642, -444, -247], "900 K": [-876, -677, -479, -281]}, "seebeck_coefficient_with_scattering_by_density_of_states_microvolt_per_K": {"300 K": [-738, -540, -342, -151], "600 K": [-821, -623, -425, -230], "900 K": [-863, -665, -466, -270]}, "seebeck_coefficient_by_axis_microvolt_per_K": {"a": {"300 K": [-774, -576, -378, -185], "600 K": [-838, -640, -442, -244], "900 K": [-872, -673, -475, -277]}, "c": {"300 K": [-768, -570, -371, -174], "600 K": [-842, -644, -446, -250], "900 K": [-882, -683, -485, -288]}}, "conductivity_over_relaxation_time_1e18_per_ohm_m_s": {"300 K": [0.001, 0.01, 0.1, 0.86], "600 K": [0.0006, 0.006, 0.06, 0.56], "900 K": [0.00046, 0.0046, 0.046, 0.44]}, "conductivity_over_relaxation_time_by_axis_1e18_per_ohm_m_s": {"a": {"300 K": [0.00092, 0.0092, 0.09, 0.78], "600 K": [0.00055, 0.0055, 0.055, 0.51], "900 K": [0.00041, 0.0041, 0.041, 0.4]}, "c": {"300 K": [0.0012, 0.012, 0.12, 1.0], "600 K": [0.00071, 0.0071, 0.071, 0.66], "900 K": [0.00056, 0.0056, 0.055, 0.53]}}, "fermi_level_above_the_conduction_band_bottom_eV": {"300 K": [-0.19, -0.13, -0.07, -0.01], "600 K": [-0.43, -0.31, -0.19, -0.06], "900 K": [-0.68, -0.5, -0.32, -0.14]}, "conductivity_mass_in_electron_masses": {"300 K": [28, 28, 28, 33], "600 K": [47, 47, 47, 50], "900 K": [61, 61, 61, 64]}, "seebeck_mass_in_electron_masses": {"300 K": [8.6, 8.6, 8.6, 8.1], "600 K": [7.3, 7.3, 7.3, 7.1], "900 K": [6.4, 6.4, 6.4, 6.3]}, "highest_power_factor_over_relaxation_time_1e10_W_per_m_K2_s": {"300 K": 2.8, "600 K": 3.4, "900 K": 3.5}, "doping_at_that_power_factor_per_cm3": {"300 K": 9e+20, "600 K": 1e+21, "900 K": 1e+21}, "seebeck_coefficient_at_that_power_factor_microvolt_per_K": {"300 K": -190, "600 K": -247, "900 K": -281}, "gap_of_these_bands_eV": 4.65}, "ground_state": {"method": "r²SCAN", "program": "dft", "energy_above_hull_meV_per_atom": 0, "magnetic_order": "none"}, "notes_on_the_results": {"notes": ["The electrons are so heavy that they may hop rather than move in bands, which the calculation assumes.", "The bands are r²SCAN's, corrected by a fit to HSE06's own levels at 20 k-points. Near the edges the fit misses a point that is left out of it by about 2 meV, on average.", "The bands have a gap of 4.65 eV, against a gap of 3.36 eV in r²SCAN with spin–orbit coupling.", "Within 0.3 eV of their bottom, the conduction bands have minima at the zone-boundary point k = (0, 0, 1.5) (one valley), at a point near k = (0.4, −0.12, 0.72) (one valley, 0.05 eV higher), at the zone-boundary point k = (0, 0.5, 1) (one valley, 0.10 eV higher), at the zone-boundary point k = (0, 0.5, 1) (one valley, 0.16 eV higher) and further off at other points. Here k is in the reciprocal axes of the conventional cell. Valleys with a barrier of under 15 meV between them count as one.", "The highest power factor is sought among the dopings of 10¹⁷ to 10²¹ per cm³ that give the coefficient the carriers' own sign, and leave the Fermi level within 0.5 eV of the gap. At 600 and 900 K it is still rising at one of those limits."]}, "run_times": {"this_property": ["r²SCAN+SOC single point with band energies, 3 runs (35 atoms, 25 k-points): from 14 s (bands at 4 k-points) to 48 s (bands at 40 k-points) on 16 vCPUs (AMD EPYC), summing to 88 s.", "Gaussian-process model of a hybrid's correction to the bands, 2 runs: 1 to 2 s each on 4 vCPUs (AMD EPYC).", "HSE06+SOC single point with band energies, 2 runs (35 atoms, 2×2×2 k-mesh, bands at 8 k-points, light settings): 2.8 to 2.9 min each on 32 vCPUs (AMD EPYC).", "BoltzTraP2, band interpolation and Boltzmann transport (35 atoms, 29 bands, 18 irreducible k-points): 6 s on 4 vCPUs (AMD EPYC).", "BoltzTraP2, band interpolation and search for valleys (35 atoms, 29 bands, 18 irreducible k-points): 3 s on 4 vCPUs (AMD EPYC).", "Together these used 3.4 vCPU-hours."]}}